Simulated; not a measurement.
{"formula": "CaGe", "space_group": "Cmcm", "property": "optical response and colour of a metal", "method": {"name": "r²SCAN", "program": "dft", "known_error": "In our tests on 21 metals, its reflectance near 633 nm missed the measured one by 4 percentage points in the median, but by 19 to 28 in copper, TiN and AuAl₂, and in an earlier test by 38 in VN."}, "notes": ["The spectrum is that of independent particles, without local fields or spin–orbit coupling. The free electrons' damping isn't calculated, but taken as 0.1 eV. The transitions between bands are smeared by 0.1 eV, and their lifetimes, which would smooth peaks and dips, are left out.", "A reflectance is a flat surface's at normal incidence, and the colour is that of its mirror reflection in daylight. They and ε are means over polarisations. The film is free-standing and has that mean ε, and the sunlight is AM1.5G. The sphere is far smaller than the wavelength, and a value for a range is a mean over photon energy. The dip is the lowest clear local minimum from 390 to 750 nm, and its place is only rough.", "The lowest plasmon is taken as the first energy at which ε₁ rises through zero with an ε₂ under 2, or under 5 if that zero is sharp. The strongest peak of energy loss can lie far higher. Over 8 eV ε₁ often grazes zero, so the plasmon can be many eV wide, and another zero could have counted. Its energy hasn't been tested against measurement.", "The remaining notes are on the crystal's structure and ground state.", "A crystal with this formula and space group has been made, but this one began from another, predicted structure, and needn't have the same arrangement of atoms."], "caution": "The crystal's structure or ground state is in some doubt; see the notes after the results.", "structure": {"cell": {"a": 4.55, "b": 13.316, "c": 6.513}, "sites": [["Ca", "4c", 0, 0.0438, 0.25], ["Ca", "4c", 0, 0.7756, 0.25], ["Ge", "8f", 0, 0.4037, 0.0548]], "relaxed_in": "r²SCAN", "starting_structure": "a calculated one from the Alexandria database"}, "values": {"unscreened_plasma_energy_of_free_electrons_eV": 2.48, "least_unscreened_plasma_energy_over_polarisations_eV": 1.66, "polarisation_of_plasmon_and_onset": "along a", "lowest_plasmon_eV": 13.63, "interband_onset_eV": null, "reflectance_percent": {"450 nm": 48, "550 nm": 43, "633 nm": 40, "650 nm": 39}, "permittivity_at_633_nm": {"ε1": 15, "ε2": 12}, "dip_in_reflectance": {"wavelength_nm": 390, "reflectance_percent": 42}, "interband_ε2": {"0.5 eV": 8.7, "0.75 eV": 10, "1 eV": 8.1, "1.25 eV": 4.5, "1.5 eV": 4.3, "2 eV": 12, "3 eV": 12, "5 eV": 7.0}, "colour_CIELAB": {"L*": 72, "a*": -2, "b*": -5, "C*": 5}, "sunlight_absorbed_by_an_opaque_piece_percent": 59, "daylight_through_a_10_nm_film_percent": 27, "width_of_hyperbolic_range_eV": 0.07, "absorption_of_a_small_sphere_in_water_um2_per_um3": {"400 to 700 nm": 10, "700 to 1350 nm": 6.2}, "mean_interband_ε2_from_800_to_2500_nm": 7.1}, "ground_state": {"method": "r²SCAN", "program": "dft", "energy_above_hull_meV_per_atom": 17, "magnetic_order": "none"}, "notes_on_the_results": {"notes": ["The free electrons' plasma energy is 2.48 eV (3.0 along a, 1.7 along b and 2.6 along c). The plasmon is given for light polarised along a, where the crystal conducts best. That polarisation's ε₁ first rises through zero at 1.20 eV, but with an ε₂ of 2.9 that is too damped to count as a plasmon. With such a loss a zero counts only if its width is under a fifth of its energy, and this one's width is 0.30 eV, which depends on the assumed damping. The lowest zero that is sharp, or has little loss, is the plasmon at 13.63 eV.", "Up to 8 eV, the mean ε₂ of the transitions between bands has a local peak of 19 at 2.5 eV. For light polarised along a, the ε₂ of the transitions between bands is already over 1 at 0.3 eV, the lowest energy that is looked at, so no onset is given. A clear window, in which it stays under 1 just above the plasmon, is looked for only where the plasmon lies under 5 eV.", "At 633 nm, by axis, ε is 9.4 + 3.9i along a, 13 + 14i along b and 21 + 18i along c. Depending on the polarisation, it reflects 28% along a, 43% along b and 49% along c, a contrast of 21 points.", "Between 0.5 and 5 eV, a small sphere of it in water absorbs with its most prominent peak at 1.10 eV, where its cross-section for each volume is 11 μm² per μm³ and ε is −2.0 + 3.8i for the polarisation that absorbs most. By 5 eV that cross-section has risen further, to 73. The sphere's plasmon needs ε₁ near −3.5 and a small ε₂.", "From 0.84 eV to 0.91 eV the crystal is hyperbolic: ε₁ is negative for one polarisation and positive for another, and in both larger in size than ε₂. The loss matters least at 0.85 eV, where ε is −8.4 + 7.5i along a, 11 + 20i along b and 4.1 + 3.4i along c. Its lower end is set by the positive ε₁, and just beyond it ε is 3.4 + 3.5i along c. Its upper end is set by the negative ε₁, and just beyond it ε is −6.1 + 6.1i along a.", "The remaining notes are on the crystal's structure and ground state.", "The crystal lies 17 meV per atom above another structure of this formula, one from the Materials Project in space group Cmcm too but with its atoms arranged differently."]}, "run_times": {"this_property": ["r²SCAN single point with independent-particle optics (8 atoms, 320 k-points, 80-point k-mesh for the optics, 125 bands, k·p interpolation between the k-points): 63 s on 4 vCPUs (AMD EPYC)."]}}